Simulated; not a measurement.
{"property": "capture of carriers at a defect's level", "host": "α-quartz SiO₂", "formula": "SiO2", "space_group": "P3_221", "defect": "Ga on a site of Si next to an interstitial Cu", "symbol": "Ga_Si–Cu_i", "level": "(+1/0)", "series": ["Capture at the levels of Ga_Si–Cu_i in α-quartz SiO₂", "Capture at the (+1/0) level of Ga_Si in α-quartz SiO₂, alone and with a neighbouring defect", "Capture at the (+1/0) level of Cu_i in α-quartz SiO₂, alone and with a neighbouring defect"], "method": "Every value is calculated by DFT, and not measured, in our plane-wave PAW DFT code. Each is under its method's name: the screened hybrid HSE06; DD-r²SCAN, which is r²SCAN with a share of 1/ε∞ = 0.417 of unscreened exact exchange; the middle-range hybrid HISS; or plain r²SCAN, whose gap is too narrow. The cell has 144 sites, on r²SCAN's lattice, with one mean-value k-point and smooth cutoffs centred on 510 eV (HSE06 and HISS) and 540 eV (DD-r²SCAN and r²SCAN). Each charge's start came from a search of many sites, shapes and spins in r²SCAN and HSE06, on an earlier build. HSE06 relaxed those starts. To find two states that a downhill path joins, one charge's structure is then given the other charge and relaxed. Each method relaxed both states at those spins, and followed each along the line through the minima, with closed shells kept unpolarised. Lower electronic states were searched for at both minima's structures, and not at the other points. The points take a looser SCF tolerance than the default, which moved a test's energy by under 0.2 meV. Where the carrier leaves its orbital on the defect, the difference of the two curves is extended as a straight line. Levels have Kumagai and Oba's correction (Phys. Rev. B 89, 195205), and count from that method's own band edges. The ions beyond the cell are added, as a second vibration that a point charge displaces, to the relaxation energies, Huang–Rhys factors, light, barriers and cross-sections. Cross-sections follow Alkauskas, Yan and Van de Walle (Phys. Rev. B 90, 075202), on each method's anharmonic curves. All take HSE06's electron–phonon coupling with the bands within 26 meV of the edge, uncorrected for the cell's charge, and a point charge's Sommerfeld factor at HSE06's harmonic mean mass. That analysis is by our own code. There is no spin–orbit coupling, dispersion term, vibrational entropy or narrowing of the gap by vibrations.", "lab_check": {"result": "This kind missed most of the marks that were set before it was compared with measurements. Only its levels passed. The figures are HSE06's, mostly for Si, Ge and GaN, and no gate oxide or silicon nitride was checked.", "levels": "Passed in HSE06 and DD-r²SCAN, and missed in the other two. 55 of 57 were found, and missed by 0.13 eV on average (10% of the gap), and by up to 0.67. DD-r²SCAN's missed by 0.13, HISS's by 0.18 and r²SCAN's by 0.28. Differences within a host missed by 0.14 eV, which is 90% of their mean size, though those over 0.2 eV had the right sign in 93% of pairs. The only three in oxides (Ga₂O₃ and ZnO) were all about 0.4 eV too shallow (34 to 71% of their depth). HSE06's gaps of GaN and AlN are 8% too narrow, and the other hybrids' 5 to 16% too wide. Oxides' gaps may be further off.", "relaxation_energies": "Missed. 20 were too large by 0.17 eV on average (53% of the measured mean), as an offset and not a factor, and the other hybrids' were larger still. In GaN about 0.07 eV of that comes from how the measured ones are defined. Changes within a host were good to 28%, and those over 0.1 eV had the right sign in 96% of pairs. Ten phonon energies were 37% too low, largely as they leave out the ions beyond the cell.", "light": "Missed. All 16 energies were too low, by 0.45 eV on average (17%; DD-r²SCAN's missed by 12% and HISS's by 11%) and by up to 1.3 in ZnO, though changes over 0.2 eV within a host all had the right sign. Ten widths in GaN were within 11% on average, but their order was unreliable.", "cross_sections": "Missed badly. 30 of 44 got a value. The 16 that release under three times their relaxation energy were off by a median factor of 10, and by up to 10⁵. The other 14 were off by a median factor of about 6,000, and by up to 10¹⁰ or more, nearly all too low, as were all 7 at attractive centres.", "barriers": "Missed. The cross-sections' own had a value for only 11, which missed by 0.02 eV on average, or as much as their size. Of the 16 classical barriers on the curves, 8 were under 0.1 eV, and the rest were 0.12 to 2.3 eV. So a high barrier or a small cross-section here doesn't show that the real capture is slow."}, "known_error": "A random sample, of 69 levels of 25 defects, was repeated in HSE06 in a cell about twice as large, at one k-point. In gaps over 2 eV the levels moved by 0.3% of the gap on average, the relaxation energies by 1.5% of their mean and the barriers by 5% of theirs. In narrower gaps those were 1.3%, 7% and 27%, the last mostly in a few cases. Cross-sections typically moved under twofold, but at worst by over 10⁵ (in Ge). By the later, fuller set of those repeats, about one in nine distances between the minima, and one in seven Huang–Rhys factors, moved by 10% or more. Searching 26 crossings in all coordinates changed their barriers by about 20% of their mean, and lowered 5 by over 0.1 eV. In a small cell, VASP's HSE06 repeated 172 sums of the two relaxation energies to 0.3% of their mean in the wider gaps, and to 0.5% in the narrower. In one more it ended in another electronic state, and was 55% higher. A barrier that rests on an extended curve is rough. Searching 61 defects again, with three times the random moves, found a lower state at 7 of their 183 stable charges (4%).", "definitions": "Q is the mass-weighted distance along the straight line from the higher charge's minimum (x = 0) to the lower's (x = 1). A charge's relaxation energy is its energy at the other's structure above its own minimum. Its phonon energy is from the cell's curvature along Q about that minimum, and its Huang–Rhys factor counts the phonons in its relaxation. A barrier on the curves is the least classical energy at which the two states meet, with the carrier at its band's edge. Tunnelling or a crossing off the line can make a real activation energy far lower, and a repulsive centre's field adds to it. Marcus's is (released − λ)²/4λ, for the mean relaxation energy λ, where the two are within twofold. A capture is inverted if it releases more than the final charge's relaxation energy. Light's energies are vertical ones, between the level and that band's edge. They're given where they lie in the gap and both charges keep the carrier on the defect, and don't show that it glows. A width is at half height, for a Gaussian. It takes one vibration along the line for all those in the cell, and so is narrower than they would give wherever soft and stiff ones both take part. A cross-section is for direct capture by many phonons alone, into one final structure, and is the coefficient over √(3kT/m), with the density-of-states mass. It leaves out capture through excited or hydrogen-like states, other vibrations, Auger capture and light, so a real one can be far larger. The carrier is taken to be in its band, though many oxides trap holes by themselves. A host's atom between the sites, with an empty site beside it, has sometimes just swung aside by about 1 Å, with its bonds whole. A small v is a vacancy.", "notes_with_values_in_HSE06_unless_they_name_another_method": ["Some of these results are doubtful; see the notes after them."], "band_gap_eV": {"HSE06": 7.82, "DD-r²SCAN": 10.58, "HISS": 8.97, "r²SCAN": 6.61}, "level_above_valence_band_eV": {"HSE06": 2.77, "DD-r²SCAN": 4.85, "HISS": 3.37, "r²SCAN": 1.94}, "distance_between_the_minima_u½Å": {"HSE06": 5.44, "DD-r²SCAN": 6.6, "HISS": 5.75, "r²SCAN": 4.86}, "longest_move_of_an_atom_Å": {"HSE06": 0.49, "DD-r²SCAN": 0.64, "HISS": 0.52, "r²SCAN": 0.41}, "part_of_each_relaxation_energy_from_ions_beyond_the_cell_eV": 0.33, "states": [{"charge": 1, "net_spin_μB": 1, "structure_in_HSE06": "One Ga lies 0.35 Å from a 4-fold site of Si, with 4 O at 1.74 to 1.91 Å. One Cu lies between the sites, with 4 O at 1.85 to 2.37 Å. Those two atoms are 2.80 Å apart.", "relaxation_energy_eV": {"HSE06": 1.25, "DD-r²SCAN": 1.34, "HISS": 1.33, "r²SCAN": 1.11}, "phonon_energy_meV": {"HSE06": 19, "DD-r²SCAN": 18, "HISS": 19, "r²SCAN": 20}, "Huang_Rhys_factor": {"HSE06": 51.0, "DD-r²SCAN": 59.0, "HISS": 55.0, "r²SCAN": 42.0}}, {"charge": 0, "net_spin_μB": 0, "structure_in_HSE06": "One Ga lies 0.34 Å from a 4-fold site of Si, with 4 O at 1.76 to 1.86 Å. One Cu lies between the sites, with 4 O at 1.99 to 2.38 Å. Those two atoms are 2.75 Å apart.", "relaxation_energy_eV": {"HSE06": 1.33, "DD-r²SCAN": 1.43, "HISS": 1.42, "r²SCAN": 1.24}, "phonon_energy_meV": {"HSE06": 16, "DD-r²SCAN": 14, "HISS": 16, "r²SCAN": 18}, "Huang_Rhys_factor": {"HSE06": 64.0, "DD-r²SCAN": 80.0, "HISS": 70.0, "r²SCAN": 54.0}}], "electron_capture": {"reaction": "Ga_Si–Cu_i(+1) + e⁻ → Ga_Si–Cu_i(0)", "centre": "attractive", "energy_released_eV": {"HSE06": 5.05, "DD-r²SCAN": 5.73, "HISS": 5.6, "r²SCAN": 4.67}, "barrier_rests_on_an_extended_curve_in": "HSE06 and DD-r²SCAN", "barrier_on_the_curves_eV": {"HSE06": "over 2.5", "DD-r²SCAN": "over 2.5", "HISS": "over 2.5", "r²SCAN": "over 2.5"}, "Marcus's_barrier_eV": {"HSE06": "over 2.5", "DD-r²SCAN": "over 2.5", "HISS": "over 2.5", "r²SCAN": "over 2.5"}, "emitted_light_eV": {"HSE06": 3.72, "DD-r²SCAN": 4.3, "HISS": 4.19, "r²SCAN": 3.43}, "its_width_at_0_K_eV": {"HSE06": 0.56, "DD-r²SCAN": 0.55, "HISS": 0.57, "r²SCAN": 0.56}, "absorbed_light_that_frees_the_carrier_eV": {"HSE06": 6.3, "DD-r²SCAN": 7.07, "HISS": 6.93, "r²SCAN": 5.78}, "doubts_on_the_cross_section": "In HSE06 the capture releases over three times its relaxation energy, where one vibration gives far too little, and other routes usually take over. An attractive centre often captures much faster through its hydrogen-like states.", "direct_multiphonon_cross_section_at_300_K_cm²": {"HSE06": "under 1e-24", "DD-r²SCAN": "under 1e-24", "HISS": "under 1e-24", "r²SCAN": "under 1e-24"}, "in_HSE06": {"coupling_eV_per_u½Å": 0.037, "coupling_taken_at": "Ga_Si–Cu_i(0)", "Sommerfeld_factor_at_300_K": 25.0}}, "hole_capture": {"reaction": "Ga_Si–Cu_i(0) + h⁺ → Ga_Si–Cu_i(+1)", "centre": "neutral", "energy_released_eV": {"HSE06": 2.77, "DD-r²SCAN": 4.85, "HISS": 3.37, "r²SCAN": 1.94}, "barrier_rests_on_an_extended_curve_in": "HSE06, DD-r²SCAN and HISS", "barrier_on_the_curves_eV": {"DD-r²SCAN": "over 2.5"}, "Marcus's_barrier_eV": {"HSE06": 0.43, "DD-r²SCAN": 2.18, "HISS": 0.73, "r²SCAN": 0.12}, "emitted_light_eV": {"HSE06": 1.52, "DD-r²SCAN": 3.51, "HISS": 2.04, "r²SCAN": 0.83}, "its_width_at_0_K_eV": {"HSE06": 0.54, "DD-r²SCAN": 0.53, "HISS": 0.54, "r²SCAN": 0.52}, "absorbed_light_that_frees_the_carrier_eV": {"HSE06": 4.1, "DD-r²SCAN": 6.28, "HISS": 4.79, "r²SCAN": 3.17}, "doubts_on_the_cross_section": "With the coupling at Ga_Si–Cu_i(0) instead, HSE06 gives 4.2e-21 cm².", "direct_multiphonon_cross_section_at_300_K_cm²": {"HSE06": 7.4e-20, "DD-r²SCAN": "under 1e-24", "HISS": 1e-22, "r²SCAN": 5.7e-17}, "in_HSE06": {"coupling_eV_per_u½Å": 0.0057, "coupling_taken_at": "Ga_Si–Cu_i(+1)", "Sommerfeld_factor_at_300_K": 1.0, "coefficient_at_300_K_cm³_per_s": 4.2e-13, "cross_section_cm²": {"150 K": 3.2e-20, "450 K": 1.9e-19}, "its_activation_energy_near_300_K_eV": 0.05}}, "agreement_between_methods": {"the_level_lies": {"in the gap's lower half": "HSE06, DD-r²SCAN, HISS and r²SCAN"}, "the_lower_barrier_on_the_curves_is": {"the hole's": "HSE06, HISS and r²SCAN", "neither, within 0.05 eV or both too high": "DD-r²SCAN"}, "the_electron's_capture_is": {"inverted": "HSE06, DD-r²SCAN, HISS and r²SCAN"}, "the_hole's_capture_is": {"inverted": "HSE06, DD-r²SCAN, HISS and r²SCAN"}, "range_of_λ_among_the_hybrids_as_percent_of_its_mean": 7}, "atoms_in_HSE06": {"orbital_that_takes_the_carrier": "By Löwdin's projections at x = 0.4 and one k-point, which can make like atoms differ, it has 75% on Cu1 (mostly d), 8% on O4 (mostly p) and 7% on O3 (mostly p), and 0% on the half of the atoms that is furthest from the defect.", "bonds_and_near_distances_that_change_most_Å_from_+1_to_0": ["O6–Cu1 2.366 → 3.059", "O7–Cu1 2.571 → 2.382", "O3–Cu1 1.849 → 2.017", "O4–Cu1 1.975 → 2.068", "O5–Cu1 1.928 → 1.995", "O3–Ga1 1.907 → 1.861"], "columns": "atom | place at x = 0, in Å from the defect's middle | move to x = 1, in Å | moments at x = 0 and 1, in μB | Bader charges likewise", "nearest_atoms": ["Ga1 | 0.55 1.23 -0.38 | -0.01 0.00 0.02 | 0.00 0.00 | 2.06 2.06", "Cu1 | -0.55 -1.23 0.38 | -0.04 -0.03 -0.48 | 0.76 0.00 | 1.31 0.72", "O1 | -0.11 2.66 -1.13 | -0.03 0.06 0.10 | 0.00 0.00 | -1.51 -1.53", "O2 | 2.17 1.36 0.27 | -0.01 0.04 0.05 | 0.00 0.00 | -1.52 -1.53", "O3 | -0.63 0.53 0.94 | 0.01 -0.04 -0.05 | 0.07 0.00 | -1.45 -1.52", "O4 | 0.32 -0.46 -1.22 | 0.13 0.26 -0.32 | 0.07 0.00 | -1.47 -1.52", "O5 | -0.67 -3.15 0.23 | -0.07 -0.06 0.10 | 0.03 0.00 | -1.60 -1.65", "O6 | 0.36 -2.26 2.31 | 0.05 -0.18 0.23 | 0.02 0.00 | -1.65 -1.68", "O7 | -2.57 -2.02 -0.99 | -0.07 -0.05 0.01 | 0.00 0.00 | -1.67 -1.67"]}, "curves_in_HSE06": {"columns": "x | Q in u½Å | the cell's energy in eV above its own minimum, of Ga_Si–Cu_i(+1) | of Ga_Si–Cu_i(0). Brackets mark a point that the curve leaves out, as one charge's electrons are changing their state there or before it, and a dash one that wasn't obtained.", "points": ["-1.05 | -5.70 | 2.686 | (5.185)", "-0.84 | -4.59 | 1.472 | 3.868", "-0.61 | -3.33 | 0.658 | 2.787", "-0.35 | -1.91 | 0.185 | 1.877", "0.00 | 0.00 | 0.000 | 0.997", "0.20 | 1.09 | 0.048 | 0.629", "0.40 | 2.18 | 0.178 | 0.350", "0.60 | 3.27 | 0.374 | 0.154", "0.80 | 4.36 | 0.626 | 0.039", "1.00 | 5.44 | 0.920 | 0.000", "1.38 | 7.54 | 1.591 | 0.139", "1.80 | 9.79 | (2.530) | 0.603", "2.21 | 12.05 | (3.729) | 1.409", "2.64 | 14.36 | – | 2.613"]}, "host_crystal": {"primitive_cell_Å": ["4.9192 0.0000 0.0000", "-2.4596 4.2602 0.0000", "0.0000 0.0000 5.4160"], "supercell_matrix": [[-2, 1, 0], [-2, -3, 0], [2, 1, 2]], "nearest_image_Å": 13, "means_over_directions_in_r²SCAN": {"optical_permittivity": 2.4, "static_permittivity": 4.5, "mean_longitudinal_optical_phonon_meV": 124}, "masses_of_one_band_and_valley_in_HSE06": {"electron": {"density_of_states": 0.49, "harmonic_mean": 0.49}, "hole": {"density_of_states": 4.2, "harmonic_mean": 3.0}}}, "notes_on_the_results": {"notes_with_values_in_HSE06_unless_they_name_another_method": ["In DD-r²SCAN an atom moves by over 0.6 Å, so one straight vibration describes the change only roughly.", "A level that involves a strongly relaxed state can depend on the cell. "]}, "run_times": ["HSE06 relaxation and search for lower electronic states in our DFT code, 3 runs (145 atoms): 18 to 24 s each on one H100.", "HSE06 in our DFT code: both charges' relaxations, the points of both curves, and the searches for lower electronic states (145 atoms): 143 s on one H100.", "HSE06 relaxation of the perfect supercell, and band edges in the primitive cell, in our DFT code (144 atoms): 15 s on one H200.", "HSE06 electron–phonon couplings with the band edges in our DFT code (145 atoms): 114 s on one H100.", "DD-r²SCAN in our DFT code: both charges' relaxations, the points of both curves, and the searches for lower electronic states (145 atoms): 241 s on one H100.", "DD-r²SCAN relaxation of the perfect supercell, and band edges in the primitive cell, in our DFT code (144 atoms): 14 s on one H200.", "HISS in our DFT code: both charges' relaxations, the points of both curves, and the searches for lower electronic states (145 atoms): 200 s on one H100.", "HISS relaxation of the perfect supercell, and band edges in the primitive cell, in our DFT code (144 atoms): 24 s on one H200.", "r²SCAN in our DFT code: both charges' relaxations, the points of both curves, and the searches for lower electronic states (145 atoms): 934 s on 32 vCPUs (Intel Xeon Platinum 8488C).", "r²SCAN relaxation of the perfect supercell, and band edges in the primitive cell, in our DFT code (144 atoms): 10 s on 32 vCPUs (AMD EPYC)."]}